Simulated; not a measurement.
{"title": "The resistivity that dilute Sc adds to Ru", "method": "Plane-wave PAW DFT in our DFT code, at 570 eV with a Fermi–Dirac smearing of 0.1 eV. In a small cell of 72 sites, r²SCAN relaxed each defect from one or more shaken starts with no symmetry, and the lowest end was searched for lower electronic and magnetic states in each functional but LAK, which is run without spin, and only where r²SCAN finds no moment. A moment that gains under 0.01 eV is dropped. That form, and up to two within 0.2 eV of it, were then relaxed with their symmetry held in a large cell of 216 sites at the crystal's own lattice, which chose between them. The resistivity is that of a lone defect in the infinite metal, to all orders in the large cell's self-consistent potential (on 4×4×4 k-points), and is averaged over its equivalent sites and orientations. One at.% is one defect for each 100 of the crystal's atoms. PBEsol, RPBE and LAK take the same structure, scaled to their own volume of the crystal. It's the cold, dilute limit, with no phonons, clusters or Kondo effect, and with no spin–orbit coupling unless that is named.", "our tests": "In our r²SCAN tests on about ten symmetric defects in six good metals, a denser mesh or a smearing of 0.04 eV changed the resistivity by at most 2%, and a cell of half the size by at most 4% (or 5% for one very weak scatterer). On 28 impurities' places, about twice as many fresh starts of the same kinds found nothing lower by more than about 0.01 eV, but other kinds of start often did. The functionals' spread is no bound on the error. Where H, B, C, N, O, F, P, S, Cl or Ar stands for a host atom, it was also searched from farther off that site. That found a lower form or pair at about one site in five, as their records say. Other guests had that search only in a few roomy hosts. About 600 of the searched sites also had a wider search in VASP, which led to a still lower form or pair at about 4% of them, so some of the rest probably have one too.", "lab check": "This method passed its lab check on elemental metals. The main method differed from the measured residual resistivities of 67 solutes and vacancies, in 12 elemental metals, by 30% on average, where our limit for passing is 35%. The 6 vacancies were off by a factor of 1.6 on average (5 too high), and the 12 solutes in cobalt by a factor of 1.6 on average (11 too low). The worst was a magnetic solute, too low by a factor of 4.9 in r²SCAN, but within a quarter in three other functionals. The main method differed from 6 less certain values, among them Ru's only two, by a factor of 2.3 on average. We found no measurement for Rh, Ir or a compound.", "host": {"formula": "Ru", "structure": "hcp", "space group": "P6_3/mmc (194)", "a, b and c in r²SCAN, Å": [2.705, 2.705, 4.264]}, "defects": [{"defect": "Sc on the Ru site", "the added resistivity in the dilute limit, in µΩ·cm per at.%, as a mean over directions": {"r²SCAN": 5.56, "PBEsol": 5.54, "RPBE": 5.61, "LAK": 5.65}, "the methods' range, as % of their mean": 2, "that resistivity along each axis, in r²SCAN": {"a": 5.95, "c": 4.77}, "that resistivity from the small cell, in r²SCAN": {"relaxed": 5.51, "with the host's atoms left on their sites": 5.08}, "the relaxed defect, in r²SCAN": {"nearest atoms' distances from it, Å (and those of their sites in the perfect crystal)": ["6 Ru at 2.70 (2.64)", "6 Ru at 2.75 (2.70)"], "largest move of a host atom, Å": 0.06, "swelling of the crystal at a fixed number of sites, Å³, from the stress": 5.2, "Bader charge, e": 1.5}, "search": {"starts": 1}}], "series": ["The resistivity of Sc in place of an atom in conductors for wiring", "The resistivity of foreign atoms on the Ru site of Ru"], "structures, in r²SCAN": {"crystal": {"primitive vectors, Å": [[2.7045, 0.0, 0.0], [-1.3523, 2.3422, 0.0], [0.0, 0.0, 4.2635]], "atoms, Å": ["Ru 0 1.5615 1.0659", "Ru 1.3523 0.7807 3.1976"], "supercell, in primitive vectors": [[3, -3, 0], [-3, -6, 0], [0, 0, -4]]}, "Sc on the Ru site": {"place in the crystal, Å": [0.0, 1.561, 1.066], "nearest atoms, from there": ["Sc 0 0 0", "Ru 0 1.591 -2.187", "Ru 0 1.591 2.187", "Ru 1.377 -0.795 -2.187", "Ru 1.377 -0.795 2.187", "Ru -1.377 -0.795 -2.187", "Ru -1.377 -0.795 2.187", "Ru 2.754 0.006 0", "Ru 1.382 2.382 0", "Ru -1.382 2.382 0", "Ru 1.372 -2.388 0", "Ru -1.372 -2.388 0", "Ru -2.754 0.006 0", "Ru 2.693 1.555 -2.128", "Ru 2.693 1.555 2.128", "Ru 0 -3.11 -2.128", "Ru 0 -3.11 2.128", "Ru -2.693 1.555 -2.128", "Ru -2.693 1.555 2.128", "Ru 0 0 4.253", "Ru 0 0 -4.253"]}}, "run_times": ["r²SCAN relaxation of the perfect crystal in our DFT code (2 atoms): 9 s on 8 vCPUs (AMD EPYC).", "r²SCAN relaxations from several starts, without symmetry, in our DFT code (72 atoms): 1,831 s on 16 vCPUs (Intel Xeon Platinum 8488C).", "r²SCAN search for lower electronic states in our DFT code (72 atoms): 1,662 s on 16 vCPUs (Intel Xeon 6975P-C).", "PBEsol stresses of the perfect crystal, for its volume, in our DFT code (2 atoms): 14 s on 8 vCPUs (AMD EPYC).", "PBEsol search for lower electronic states in our DFT code (72 atoms): 517 s on 16 vCPUs (Intel Xeon).", "RPBE stresses of the perfect crystal, for its volume, in our DFT code (2 atoms): 15 s on 8 vCPUs (AMD EPYC).", "RPBE search for lower electronic states in our DFT code (72 atoms): 335 s on 16 vCPUs (Intel Xeon).", "r²SCAN relaxation in our DFT code (216 atoms): 694 s on 16 vCPUs (Intel Xeon 6975P-C).", "r²SCAN residual resistivity in our DFT code, in which at least one calculation stopped for want of memory: 957 s on 16 vCPUs (Intel Xeon 6975P-C).", "r²SCAN residual resistivity in our DFT code (216 atoms): 47 s on one H100.", "PBEsol residual resistivity in our DFT code, in which at least one calculation stopped for want of memory: 507 s on 16 vCPUs (AMD EPYC 9R45).", "PBEsol residual resistivity in our DFT code (216 atoms): 30 s on one H100.", "RPBE residual resistivity in our DFT code, in which at least one calculation stopped for want of memory: 1,032 s on 16 vCPUs (Intel Xeon 6975P-C).", "RPBE residual resistivity in our DFT code (216 atoms): 33 s on one H100.", "LAK stresses of the perfect crystal, for its volume, in our DFT code (2 atoms): 19 s on 8 vCPUs (AMD EPYC).", "LAK residual resistivity in our DFT code, in which at least one calculation stopped for want of memory: 536 s on 16 vCPUs (Intel Xeon Platinum 8488C).", "LAK residual resistivity in our DFT code (216 atoms): 38 s on one H100.", "r²SCAN residual resistivity in our DFT code, 2 runs (72 atoms): 128 to 170 s each on 16 vCPUs (Intel Xeon 6975P-C).", "r²SCAN single point on the perfect supercell in our DFT code, 2 runs (72 to 216 atoms): 18 to 61 s each on 16 vCPUs (AMD EPYC).", "PBEsol single point on the perfect supercell in our DFT code (216 atoms): 57 s on 16 vCPUs (AMD EPYC).", "RPBE single point on the perfect supercell in our DFT code (216 atoms): 56 s on 16 vCPUs (AMD EPYC).", "r²SCAN stresses of the perfect crystal, for its volume, in our DFT code (2 atoms): 17 s on 8 vCPUs (AMD EPYC)."]}